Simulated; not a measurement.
{"formula": "Ta4Mo5", "space_group": "I4/mmm", "property": "orbital make-up of the electronic states", "method": {"name": "r²SCAN, with Löwdin's projections of the states", "program": "our DFT code", "known_error": "In our tests on 61 crystals, our DFT code and VASP agreed within 0.05 eV on a centre and 1 point on a share nine times in ten, but another choice of orbitals often changes a share by 10 to 60% of itself, and typically moves a centre by 0.1 eV, or by 0.3 for an early metal's d and 0.7 for a metal's p."}, "notes": ["Our DFT code projects the states on free atoms' orbitals, made orthogonal by Löwdin's method, and our own script averages over energy, so counts and shares are approximate.", "A shell's centre is the mean energy of the middle 80% of its filled states, over all its element's atoms, and its marks are the means around their 10% and 90% points. Its count includes its share of the bonds, so a formally empty shell has one too.", "Energies are from the Fermi level, and states are counted down to −17 eV. A shell may have gaps between its marks, so its centre is a mean and needn't be a level. Weight in a distant band can pull a mark far out, and the centre too.", "Densities of states are of both spins, and are converged to about 5%, except beside narrow peaks and in dips. Those at the Fermi level are averaged over about 0.1 eV, so beside a steep edge they take in its tail.", "The rest of the states lies in shells that aren't named, such as most elements' outer s, or in no orbital, as between the atoms. Most metals' empty p shells aren't projected on, so their neighbours' counts and shares take in part of that weight.", "These states are calculated without spin–orbit coupling, which would split Ta 5d."], "structure": {"cell": {"a": 9.652, "c": 3.203}, "sites": [["Ta", "8i", 0.326, 0, 0], ["Mo", "2a", 0, 0, 0], ["Mo", "8h", 0.3337, 0.3337, 0]], "relaxed_in": "r²SCAN", "starting_structure": "a calculated one from the Alexandria database"}, "values": {"filled_shells": {"Ta 5d": {"electrons_per_atom": 4.0, "centre_eV": -2.07, "lower_mark_eV": -4.1, "upper_mark_eV": -0.5}, "Mo 4d": {"electrons_per_atom": 5.2, "centre_eV": -2.32, "lower_mark_eV": -4.1, "upper_mark_eV": -0.7}}, "states_at_the_fermi_level_per_eV_per_atom": 0.51, "mean_states_per_eV_per_atom_in_ranges_from_the_fermi_level": {"−1.5 to 0 eV": 1.16, "−0.3 to 0 eV": 0.66, "0 to 0.3 eV": 0.48, "0 to 1.5 eV": 0.53}, "shares_at_the_fermi_level_percent": {"Ta 5d": 41, "Mo 4d": 38, "the rest": 20}, "states_at_the_fermi_level_per_eV_per_atom_of_its_element": {"Ta 5d": 0.47, "Mo 4d": 0.35}}, "ground_state": {"method": "r²SCAN", "program": "our DFT code", "energy_above_hull_meV_per_atom": 79, "magnetic_order": "none"}, "notes_on_the_results": {"notes": ["Within 1.5 eV of the Fermi level the density of states, per eV and atom and averaged over about 0.1 eV, is highest (1.48) at −1.00 eV. It stays above half of that from −2.68 to −0.23 eV, which reaches beyond those 1.5 eV. Within 1.5 eV of the Fermi level it is lowest (0.44) at +0.80 eV."]}, "run_times": {"this_property": ["Our DFT code, r²SCAN single point with density of states (9 atoms, 12×12×12 k-mesh, 22×22×22 k-mesh for the density of states): 48 s on 16 vCPUs (AMD EPYC)."]}}